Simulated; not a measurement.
{"formula": "K3Ti2Cl9", "space_group": "Cmc2_1", "property": "Bader charges", "method": {"name": "r²SCAN+U+rVV10 (U = 1.4 eV on Ti), with Bader's analysis of the density", "program": "our DFT code", "known_error": "In our tests on over 100 crystals, our DFT code's and VASP's mean charges of an element differed by 0.01 e in the median, and by about 0.3 e at most, in perchlorates, where our DFT code's match a calculation with all the electrons."}, "notes": ["Sites are numbered by element in the order of the structure's list, and are given only where an element's atoms differ by 0.05 e or more.", "A Bader charge is not an oxidation state: in a salt it's usually smaller, and in an alloy it also counts how the atoms share the space.", "Our own script averages the atoms' charges, and gives any maximum of the density on a bond between two like atoms of a non-metal or metalloid to those atoms.", "The remaining notes are on the crystal's structure and ground state.", "In our tests on five chlorides and bromides, the gap in r²SCAN with a U was up to 1.5 eV too narrow.", "r²SCAN+U+rVV10 can choose the wrong magnetic order, or give one to a crystal that really has none.", "A U can give moments to a compound with one d electron that really has none, as it does the metal SrVO₃, and VO₂, whose ions really pair.", "With a U, an order of the d orbitals can distort a crystal far more than it really does."], "caution": "The crystal's structure or ground state is in some doubt; see the notes after the results.", "structure": {"cell": {"a": 6.86, "b": 12.024, "c": 17.6}, "sites": [["K", "4a", 0, 0.007, 0], ["K", "4a", 0, 0.3071, 0.3158], ["K", "4a", 0, 0.3547, 0.6818], ["Ti", "4a", 0, 0.3295, 0.0931], ["Ti", "4a", 0, 0.3549, 0.9075], ["Cl", "4a", 0, 0.1558, 0.1575], ["Cl", "4a", 0, 0.1977, 0.8279], ["Cl", "4a", 0, 0.498, 0.5116], ["Cl", "8b", 0.2399, 0.2592, 0.9945], ["Cl", "8b", 0.2454, 0.0999, 0.6645], ["Cl", "8b", 0.2482, 0.4459, 0.841]], "relaxed_in": "r²SCAN+U+rVV10 (U = 1.4 eV on Ti)", "starting_structure": "a guess, made by putting other elements into another crystal's structure, and relaxing or resizing it with learned potentials"}, "values": {"mean_charges_e": {"K": 0.89, "Ti": 1.89, "Cl": -0.72}, "charges_of_unlike_sites_e": {"Cl1": -0.73, "Cl2": -0.71, "Cl3": -0.75, "Cl4": -0.74, "Cl5": -0.69, "Cl6": -0.71}, "mean_basin_volumes_Å3": {"K": 22.3, "Ti": 9.4, "Cl": 30.8}}, "ground_state": {"method": "r²SCAN+U+rVV10", "program": "our DFT code", "energy_above_hull_meV_per_atom": 10, "magnetic_order": "antiferromagnetic", "kind_of_order_is_decided_in_this_method": false}, "notes_on_the_results": {"notes": ["The remaining notes are on the crystal's structure and ground state.", "The crystal's relaxation began in space group P6_3/mmc with 28 atoms in the primitive cell, and didn't keep that symmetry.", "The magnetic order is undecided, since the lowest states are too close to rank with confidence."]}, "run_times": {"this_property": ["Our DFT code, r²SCAN+U+rVV10 single point with Bader charges (28 atoms, 72 k-points, spin-polarised): 86 s on 16 vCPUs (AMD EPYC)."]}}